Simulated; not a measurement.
{"formula": "Ba4Sb2SiS11", "space_group": "Cmc2_1", "property": "band gap under pressure", "method": {"name": "r²SCAN+rVV10, from cells of slightly less and more volume with the shape and atoms relaxed, at 0 K", "program": "dft", "known_error": "In our tests of r²SCAN on nine mostly stiff crystals without moments, the gap's dE/d ln V was on average 1.0 eV from the measured one and its dE/dP 7 meV per GPa, though a soft crystal's error per GPa can be many times that."}, "notes": ["The slopes leave out spin–orbit coupling, which can change them.", "The remaining notes are on the crystal's structure and ground state.", "The gap in r²SCAN+rVV10 is typically 20 to 30% too narrow, by our tests."], "caution": "Some of these results are doubtful; see the notes after them.", "structure": {"cell": {"a": 9.096, "b": 24.619, "c": 8.381}, "sites": [["Ba", "8b", 0.2462, 0.0391, 0], ["Ba", "8b", 0.2479, 0.2906, 0.2609], ["Sb", "4a", 0, 0.1481, 0.3294], ["Sb", "4a", 0, 0.3565, 0.8244], ["Si", "4a", 0, 0.4207, 0.1677], ["S", "4a", 0, 0.024, 0.2773], ["S", "4a", 0, 0.0522, 0.6583], ["S", "4a", 0, 0.112, 0.8347], ["S", "4a", 0, 0.2325, 0.4834], ["S", "4a", 0, 0.271, 0.9639], ["S", "4a", 0, 0.3761, 0.3814], ["S", "4a", 0, 0.4966, 0.7394], ["S", "8b", 0.1853, 0.4014, 0.0228], ["S", "8b", 0.213, 0.1641, 0.155]], "relaxed_in": "r²SCAN+rVV10", "starting_structure": "a guess, made by putting other elements into another crystal's structure, and relaxing or resizing it with learned potentials"}, "values": {"gap_slope_with_pressure_meV_per_GPa": -27.1, "gap_slope_with_log_volume_eV": 1.02, "least_direct_gap_slope_with_log_volume_eV": 1.14, "hydrostatic_bulk_modulus_GPa": 37.5}, "ground_state": {"method": "r²SCAN+rVV10", "program": "dft", "energy_above_hull_meV_per_atom": 0, "band_gap_eV": 1.8, "band_gap_with_spin_orbit_eV": 1.79, "magnetic_order": "none"}, "notes_on_the_results": {"notes": ["With 2% less and more volume (steps of 0.02 in ln V), and the shape and atoms relaxed, the pressure changes by +0.79 and −0.71 GPa, which is a bulk modulus of 37.5 GPa. Each 1% of volume changes a by 0.25%, b by 0.32% and c by 0.43%.", "The r²SCAN+rVV10 gap changes by −21 meV when squeezed and by +20 meV when stretched, so dE/d ln V is 1.02 eV and dE/dP is −27.1 meV per GPa.", "The least direct gap changes by −23 meV when squeezed and by +22 meV when stretched, so its dE/d ln V is 1.14 eV and its dE/dP is −30.4 meV per GPa.", "Its elastic constants didn't settle whether the structure is mechanically stable, and these results are for it with its symmetry kept."]}, "run_times": {"this_property": ["r²SCAN+rVV10 relaxation in a fixed cell, 6 runs (36 atoms, 48 k-points): from 59 s (4 steps) to 2.9 min (7 steps) on 16 vCPUs (Intel Xeon), summing to 13 min.", "r²SCAN+rVV10 single point with band energies, 3 runs (36 atoms, 15 k-points, bands at 24 k-points): 16 to 47 s each on 16 vCPUs, summing to 1.7 min.", "Together these used 3.9 vCPU-hours."]}}